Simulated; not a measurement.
{"formula": "EuMo6S8", "space_group": "R-3", "property": "a calculation that gave no result", "of": {"calculation": "the spins' linear response", "settings": {"transition": "Curie", "functional": "r2SCAN+U"}}, "method": {"name": "the spins' linear response, for the crystal as relaxed in r²SCAN", "program": "dft"}, "notes": ["The remaining notes are on the crystal's structure and ground state.", "r²SCAN puts Eu's filled 4f levels too high, which narrows the gap of a compound of divalent Eu or closes it, and its volume can be 5% too small.", "r²SCAN can choose the wrong magnetic order in a metal."], "caution": "The crystal's structure or ground state is in some doubt; see the notes after the results.", "structure": {"cell": {"a": 9.221, "c": 11.525}, "sites": [["Eu", "3a", 0, 0, 0], ["Mo", "18f", 0.0152, 0.1729, 0.404], ["S", "6c", 0, 0, 0.2439], ["S", "18f", 0.0057, 0.3764, 0.2507]], "relaxed_in": "r²SCAN", "starting_structure": "a calculated one from the Materials Project"}, "ground_state": {"method": "r²SCAN", "program": "dft", "energy_above_hull_meV_per_atom": 0, "magnetic_order": "ferromagnetic", "kind_of_order_is_decided_in_this_method": false}, "notes_on_the_results": {"notes": ["The calculation in r²SCAN+U (U = 5.4 eV on Eu) gave no ordering temperature. The response couldn't be completed, as happens where a moment dies on the finer mesh or the state is unstable, so there are no values.", "The remaining notes are on the crystal's structure and ground state.", "The magnetic order is undecided, since the lowest states are too close to rank with confidence.", "A distortion to a lower symmetry strains the crystal by up to 0.7% and shifts atoms by up to 0.02 Å, which is averaged out in the structure that is given.", "The ground state's Fermi level lies about 0.5 eV below a gap of about 1.1 eV, with 2 holes between them for every 15 atoms."]}, "run_times": {"this_calculation": ["r²SCAN+U single point (15 atoms, 48 k-points, spin-polarised, light settings): 9 s on 16 vCPUs (AMD EPYC).", "r²SCAN+U single point with exchange couplings, stopped by an error (15 atoms, 384 k-points, spin-polarised): 20 min on 32 vCPUs (AMD EPYC).", "Together these used 11 vCPU-hours."]}}